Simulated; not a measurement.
{"formula": "Ca4PNSe", "space_group": "Cmcm", "property": "elastic stiffness", "method": {"name": "r²SCAN, from the stresses under strains of about 1% with the atoms relaxed, at 0 K", "program": "dft", "known_error": "In our tests of r²SCAN on semiconductors and insulators without moments, the bulk modulus was typically 6% from the measured one (167 crystals), and the shear modulus 4%, mostly too high (57)."}, "notes": ["The constants are the independent ones, in Voigt's notation, with x along a and y in the plane of a and b.", "The first three moduli are a polycrystal's, as Hill's means of Reuss's and Voigt's bounds, and they give the sound speeds and the Debye temperature. The hydrostatic bulk modulus is a single crystal's, in the limit of zero pressure. The minimum conductivity is Cahill's estimate of what vibrations alone would carry in the same solid fully disordered, at high temperature, and isn't the crystal's.", "An elastically stable crystal can still have unstable vibrations.", "The remaining notes are on the crystal's structure and ground state.", "The gap in r²SCAN is typically 20 to 30% too narrow, by our tests."], "values": {"bulk_modulus_GPa": 60.2, "shear_modulus_GPa": 43.3, "young_modulus_GPa": 105, "poisson_ratio": 0.21, "elastically_stable": true, "elastic_constants_GPa": {"C11": 112, "C12": 28.0, "C13": 37.8, "C22": 129, "C23": 29.7, "C33": 111, "C44": 36.9, "C55": 60.7, "C66": 37.9}, "density_g_per_cm3": 2.96, "hydrostatic_bulk_modulus_GPa": 60.2, "bulk_modulus_bounds_GPa": [60.2, 60.2], "shear_modulus_bounds_GPa": [42.4, 44.1], "universal_anisotropy_index": 0.2, "bulk_over_shear_modulus": 1.39, "young_moduli_along_x_y_z_GPa": [96.1, 117, 94.5], "linear_compressibilities_along_x_y_z_per_TPa": [5.72, 5.22, 5.68], "longitudinal_sound_speed_km_per_s": 6.31, "transverse_sound_speed_km_per_s": 3.82, "mean_sound_speed_km_per_s": 4.22, "debye_temperature_K": 444, "minimum_lattice_thermal_conductivity_W_per_m_K": 0.97}, "structure": {"cell": {"a": 6.533, "b": 14.912, "c": 6.539}, "sites": [["Ca", "4c", 0, 0.0811, 0.25], ["Ca", "4c", 0, 0.4107, 0.25], ["Ca", "8d", 0.25, 0.25, 0], ["P", "4c", 0, 0.8876, 0.25], ["N", "4c", 0, 0.2516, 0.25], ["Se", "4c", 0, 0.6082, 0.25]], "relaxed_in": "r²SCAN", "starting_structure": "a calculated one from the Alexandria database"}, "ground_state": {"method": "r²SCAN", "program": "dft", "energy_above_hull_meV_per_atom": 35, "magnetic_order": "none"}, "run_times": {"this_property": ["r²SCAN relaxation in a fixed cell for the elastic constants, 7 runs (14 atoms, 72 k-points): from 7 s (1 step) to 22 s (4 steps) on 16 vCPUs (Intel Xeon), summing to 1.9 min."]}}